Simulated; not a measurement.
{"formula": "LiSrAlF6", "space_group": "P-31c", "property": "Seebeck coefficient against doping and temperature", "of": {"carriers": "electrons"}, "method": {"name": "Boltzmann equation at a constant relaxation time, on r²SCAN's bands with spin–orbit coupling", "program": "The DFT code and BoltzTraP2 26.3.1", "known_error": "In our only tests with gaps over 1 eV in r²SCAN, on three oxides and TiCoSb, whose gaps reach 2.2 eV, it fell short of all 14 measured coefficients, typically by a third. Our checks add no k-points between the lines that a note describes, so a value can occasionally be off by several times what they show, above all where many bands cross near an edge, as in a supercell."}, "notes": ["Each mass is that of one parabolic band with as many electrons and the same conductivity or Seebeck coefficient.", "The values without an axis are for grains of all orientations side by side.", "While one sign of carrier conducts, the coefficient depends on how the relaxation time changes with energy, and not on its length. The second set of values has scattering in proportion to the density of states, which in doped crystals missed measurements by more, nearly always falling short, and sometimes had the wrong sign.", "The highest power factor is sought among the dopings of 10¹⁷ to 10²¹ per cm³ that give the coefficient the carriers' own sign, and leave the Fermi level within 0.5 eV of the gap.", "Doping only moves the Fermi level in the static crystal's bands, which is crude at 10²¹ per cm³. Phonon drag and polarons are left out, and whether the crystal can be so doped or so heated isn't calculated.", "The remaining notes are on the crystal's structure and ground state.", "The gap of a halide in r²SCAN is typically 25 to 35% too narrow, by our tests."], "values": {"net_doping_per_cm3": [1e+18, 1e+19, 1e+20, 1e+21], "seebeck_coefficient_microvolt_per_K": {"300 K": [-424, -232, -79, null], "600 K": [-514, -318, -140, null], "900 K": [-568, -370, -184, null]}, "seebeck_coefficient_with_scattering_by_density_of_states_microvolt_per_K": {"300 K": [-380, -191, null, null], "600 K": [-468, -274, -103, null], "900 K": [-520, -324, -142, null]}, "seebeck_coefficient_by_axis_microvolt_per_K": {"a": {"300 K": [-425, -232, -79, null], "600 K": [-515, -318, -140, null], "900 K": [-568, -371, -184, null]}, "c": {"300 K": [null, null, null, null], "600 K": [-514, -318, -139, null], "900 K": [-567, -370, -183, null]}}, "conductivity_over_relaxation_time_1e18_per_ohm_m_s": {"300 K": [0.048, 0.47, 4.6, null], "600 K": [0.047, 0.47, 4.6, null], "900 K": [0.046, 0.46, 4.5, null]}, "conductivity_over_relaxation_time_by_axis_1e18_per_ohm_m_s": {"a": {"300 K": [0.048, 0.48, 4.7, null], "600 K": [0.047, 0.47, 4.6, null], "900 K": [0.046, 0.46, 4.5, null]}, "c": {"300 K": [null, null, 4.6, null], "600 K": [0.046, 0.46, 4.5, null], "900 K": [0.045, 0.45, 4.5, null]}}, "fermi_level_above_the_conduction_band_bottom_eV": {"300 K": [-0.06, 0.0, 0.13, null], "600 K": [-0.18, -0.06, 0.11, null], "900 K": [-0.32, -0.13, 0.08, null]}, "conductivity_mass_in_electron_masses": {"300 K": [0.59, 0.59, 0.61, null], "600 K": [0.6, 0.6, 0.61, null], "900 K": [0.61, 0.62, 0.62, null]}, "seebeck_mass_in_electron_masses": {"300 K": [0.58, 0.59, 0.59, null], "600 K": [0.59, 0.59, 0.59, null], "900 K": [0.59, 0.59, 0.6, null]}, "highest_power_factor_over_relaxation_time_1e10_W_per_m_K2_s": {"300 K": 3.2, "600 K": null, "900 K": 16}, "doping_at_that_power_factor_per_cm3": {"300 K": 4e+19, "600 K": null, "900 K": 2e+20}, "seebeck_coefficient_at_that_power_factor_microvolt_per_K": {"300 K": -128, "600 K": null, "900 K": -133}, "gap_of_these_bands_eV": 8.35}, "structure": {"cell": {"a": 5.06, "c": 10.295}, "sites": [["Li", "2c", "1/3", "2/3", 0.25], ["Sr", "2b", 0, 0, 0], ["Al", "2d", "2/3", "1/3", 0.25], ["F", "12i", 0.029, 0.3862, 0.6491]], "relaxed_in": "r²SCAN", "starting_structure": "a calculated one from the Materials Project"}, "ground_state": {"method": "r²SCAN", "program": "dft", "energy_above_hull_meV_per_atom": 0, "magnetic_order": "none"}, "notes_on_the_results": {"notes": ["The bands have a gap of 8.35 eV, against a gap of 8.35 eV without spin–orbit coupling.", "Within 0.3 eV of their bottom, the conduction bands have minima at Γ (one valley).", "The sums count the calculated bands' states within 1.2 eV of the band edges, with BoltzTraP2's limit on the Fermi function's argument (fd._FD_XMAX) set to 60. For the second set, our script finds the mean squared velocity at each energy in bins of 0.005 meV, on up to eight randomly shifted k-meshes.", "BoltzTraP2 interpolated the bands from 175 k-points that symmetry leaves distinct, and misses further points near the edges by about 1 meV. The crystal's lattice planes lie up to 10.3 Å apart, so each k-point near a band edge was put on a line of 16 across the zone, at right angles to those planes. As a check, the sums were repeated with lines of half as many, and with a Fourier series that is smoother from one line to the next, each time with other random shifts. That changes the given tables of Seebeck coefficients and conductivities by 4% or less, with a coefficient's size taken as at least 86 μV/K and at most 500. Any that it changes by over 5%, or doesn't give, is null, as is an axis's coefficient wherever its conductivity is. So is any mass or power factor that rests on one, or itself changes by over 10%, or whose best doping isn't settled.", "A Seebeck coefficient is also null where the Fermi level would lie over 0.5 eV beyond the gap, which wasn't calculated."]}, "run_times": {"this_property": ["r²SCAN+SOC single point with band energies, 2 runs (18 atoms, 48 k-points): 17 s (bands at 35 k-points) and 20 s (bands at 56 k-points) on 16 vCPUs (Intel Xeon).", "r²SCAN+SOC single point with band energies (18 atoms, 48 k-points, bands at 130 k-points): 61 s on 16 vCPUs (Intel Xeon).", "BoltzTraP2, band interpolation and Boltzmann transport, 3 runs (18 atoms, 22 bands): from 57 s (175 irreducible k-points) to 70 s (91 irreducible k-points) on 4 vCPUs (Intel Xeon), summing to 3.2 min.", "BoltzTraP2, band interpolation and search for valleys (18 atoms, 22 bands, 51 irreducible k-points): 2 s on 4 vCPUs (Intel Xeon).", "Together these used 39 vCPU-minutes."]}}